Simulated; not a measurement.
{"formula": "ZrTi2Zn9", "space_group": "R-3m", "property": "electric field gradients and quadrupole couplings", "method": {"name": "r²SCAN", "program": "dft", "known_error": "In our tests on 74 crystals, none a known magnet or with a U, 83 quadrupole couplings lay typically 10% from the measured ones, but small ones can be far off, and in four salts with nearly degenerate d orbitals Fe's Mössbauer splittings were mostly 1.6 to 3 times too large."}, "notes": ["The gradients are for atoms at rest. Vzz is the tensor's principal value of largest size. A coupling is the size of eQVzz/h, for the isotope's tabulated quadrupole moment Q (Stone, IAEA, INDC(NDS)-0833, 2021). A site's number counts its element's sites in the structure's order.", "The gradients are those of the magnetic state, whose order, uneven filling of the orbitals or slight distortion can give a site a gradient or an asymmetry that the structure's symmetry forbids. Where it makes a site's atoms differ, the largest is given. An NQR line leaves out the hyperfine field of that order, which would split it.", "The remaining notes are on the crystal's structure and ground state.", "r²SCAN can give a metal moments that are too large, or that the real one lacks, and can choose the wrong order."], "caution": "Some of these results are doubtful; see the notes after them.", "values": {"sites": {"Zr": {"Vzz_1e21_V_per_m2": -0.42, "asymmetry": 0.0, "isotope": "91Zr", "quadrupole_coupling_size_MHz": 1.8, "highest_NQR_line_MHz": 0.54}, "Ti": {"Vzz_1e21_V_per_m2": 0.04, "asymmetry": 0.0, "isotope": "49Ti", "quadrupole_coupling_size_MHz": 0.242, "highest_NQR_line_MHz": 0.052}, "Zn1": {"Vzz_1e21_V_per_m2": 1.55, "asymmetry": 0.0, "Vzz_axis": "along c", "isotope": "67Zn", "quadrupole_coupling_size_MHz": 4.57, "highest_NQR_line_MHz": 1.37}, "Zn2": {"Vzz_1e21_V_per_m2": -2.06, "asymmetry": 0.0, "Vzz_axis": "along c", "isotope": "67Zn", "quadrupole_coupling_size_MHz": 6.08, "highest_NQR_line_MHz": 1.82}, "Zn3": {"Vzz_1e21_V_per_m2": 0.96, "asymmetry": 1.0, "isotope": "67Zn", "quadrupole_coupling_size_MHz": 2.84, "highest_NQR_line_MHz": 0.751}}}, "structure": {"cell": {"a": 5.056, "c": 24.423}, "sites": [["Zr", "3a", 0, 0, 0], ["Ti", "6c", 0, 0, 0.1449], ["Zn", "3b", 0, 0, 0.5], ["Zn", "6c", 0, 0, 0.3346], ["Zn", "18h", 0.1634, 0.8366, 0.2479]], "relaxed_in": "r²SCAN", "starting_structure": "a calculated one from the Alexandria database"}, "ground_state": {"method": "r²SCAN", "program": "dft", "energy_above_hull_meV_per_atom": 27, "magnetic_order": "antiferromagnetic"}, "notes_on_the_results": {"notes": ["At Zr and Ti, a coarser mesh of k-points may change the gradient by up to a quarter, or by 0.04 × 10²¹ V/m² where it is small.", "Where the asymmetry is near 1, Vzz's sign and axis say little."]}, "run_times": {"this_property": ["r²SCAN single point with electric field gradients, 2 runs (24 atoms, spin-polarised): 47 s (256 k-points) and 88 s (675 k-points) on 16 vCPUs (AMD EPYC)."]}}